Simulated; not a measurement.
{"formula": "Fe2PdBr6Cl2", "space_group": "P-3", "property": "Bader charges", "method": {"name": "r²SCAN+U+rVV10 (U = 2.5 eV on Fe), with Bader's analysis of the density", "program": "our DFT code", "known_error": "In our tests on over 100 crystals, our DFT code's and VASP's mean charges of an element differed by 0.01 e in the median, and by about 0.3 e at most, in perchlorates, where our DFT code's match a calculation with all the electrons."}, "notes": ["A Bader charge is not an oxidation state: in a salt it's usually smaller, and in an alloy it also counts how the atoms share the space.", "Our own script averages the atoms' charges, and gives any maximum of the density on a bond between two like atoms of a non-metal or metalloid to those atoms.", "The remaining notes are on the crystal's structure and ground state.", "r²SCAN+U+rVV10 can choose the wrong magnetic order, or give one to a crystal that really has none."], "caution": "The crystal's structure or ground state is in some doubt; see the notes after the results.", "structure": {"cell": {"a": 6.521, "c": 8.987}, "sites": [["Fe", "2d", "1/3", "2/3", 0.2582], ["Pd", "1a", 0, 0, 0], ["Br", "6g", -0.01, 0.3191, 0.1722], ["Cl", "2d", "1/3", "2/3", 0.4965]], "relaxed_in": "r²SCAN+U+rVV10 (U = 2.5 eV on Fe)", "starting_structure": "a calculated one from the Alexandria database"}, "values": {"mean_charges_e": {"Fe": 1.45, "Pd": 0.67, "Br": -0.42, "Cl": -0.52}, "mean_basin_volumes_Å3": {"Fe": 12.3, "Pd": 16.4, "Br": 33.4, "Cl": 33.9}}, "ground_state": {"method": "r²SCAN+U+rVV10", "program": "our DFT code", "energy_above_hull_meV_per_atom": 98, "magnetic_order": "ferrimagnetic"}, "notes_on_the_results": {"notes": ["The basins leave out 7% of the cell, where the density is under 0.001 electrons per bohr³.", "The remaining notes are on the crystal's structure and ground state.", "The crystal has moments on Pd, which has no U, and in our tests on such compounds the gap in r²SCAN+U+rVV10 was typically a third of HSE06's."]}, "run_times": {"this_property": ["Our DFT code, r²SCAN+U+rVV10 single point with Bader charges (11 atoms, 150 k-points, spin-polarised): 28 s on 16 vCPUs (Intel Xeon)."]}}